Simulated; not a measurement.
{"formula": "Cs2CaCe2S6", "space_group": "C2/m", "property": "electric field gradients and quadrupole couplings", "method": {"name": "r²SCAN+rVV10", "program": "dft", "known_error": "In our tests on 74 crystals, 83 quadrupole couplings of various elements lay typically 10% from the measured ones, and within 25% four times in five, though small ones can be far off."}, "notes": ["The gradients are for atoms at rest. Vzz is the tensor's principal value of largest size. A coupling is the size of eQVzz/h, for the isotope's tabulated quadrupole moment Q (Stone, IAEA, INDC(NDS)-0833, 2021). A site's number counts its element's sites in the structure's order.", "Spin–orbit coupling is left out, which can move the gradients at and beside Ce. In our tests it moved some heavy elements' by next to nothing, and Bi's in Bi₂Se₃ by over half.", "The remaining notes are on the crystal's structure and ground state.", "r²SCAN leaves the 4f electron of trivalent Ce at the Fermi level, which can make an insulator a metal. A partly filled 4f shell has several states in r²SCAN, and a calculation can end in one that is up to 0.1 eV per atom above the lowest.", "The gap in r²SCAN+rVV10 is typically 20 to 30% too narrow, by our tests."], "caution": "The crystal's structure or ground state is in some doubt; see the notes after the results.", "values": {"sites": {"Cs": {"Vzz_1e21_V_per_m2": -12.5, "asymmetry": 0.15, "isotope": "133Cs", "quadrupole_coupling_size_MHz": 1.04, "highest_NQR_line_MHz": 0.222}, "Ca": {"Vzz_1e21_V_per_m2": 1.4, "asymmetry": 0.25, "isotope": "43Ca", "quadrupole_coupling_size_MHz": 1.38, "highest_NQR_line_MHz": 0.294}, "Ce": {"Vzz_1e21_V_per_m2": 7.8, "asymmetry": 0.04}, "S1": {"Vzz_1e21_V_per_m2": 0.42, "asymmetry": 0.18, "Vzz_axis": "at 52° to its shortest bond (to Ce)", "isotope": "33S", "quadrupole_coupling_size_MHz": 0.701, "highest_NQR_line_MHz": 0.353}, "S2": {"Vzz_1e21_V_per_m2": 0.33, "asymmetry": 0.35, "Vzz_axis": "at 53° to its shortest bond (to Ce)", "isotope": "33S", "quadrupole_coupling_size_MHz": 0.56, "highest_NQR_line_MHz": 0.285}}}, "structure": {"cell": {"a": 7.083, "b": 12.307, "c": 8.414, "beta": 105.46}, "sites": [["Cs", "4g", 0, 0.1623, 0], ["Ca", "2c", 0, 0, 0.5], ["Ce", "4h", 0, 0.3342, 0.5], ["S", "4i", 0.2887, 0, 0.3211], ["S", "8j", 0.2291, 0.1745, 0.6782]], "relaxed_in": "r²SCAN+rVV10", "starting_structure": "a calculated one from the Alexandria database"}, "ground_state": {"method": "r²SCAN+rVV10", "program": "dft", "energy_above_hull_meV_per_atom": 32, "magnetic_order": "none"}, "notes_on_the_results": {"notes": ["By Löwdin's projections, S1's p orbital along the axis of Vzz holds 1.54 electrons, and the two across it 1.56 each on average; S2's p orbital along the axis of Vzz holds 1.54 electrons, and the two across it 1.56 each on average. These counts move charge from anions to cations, so they compare only between sites with like neighbours, and to about 0.03 electron. In our tests an imbalance of under 0.2 electron followed the gradient poorly.", "The remaining notes are on the crystal's structure and ground state.", "Its Ce comes out tetravalent, with no moment, which is doubtful in a compound without N, O, F or Cl: in our tests Ce was trivalent in all 30 such compounds that had a gap and a measured structure, though most of their formulas ask for that. So the real crystal, if it exists, may have moments on Ce, and then a narrower gap or none, whatever the method's usual error."]}, "run_times": {"this_property": ["r²SCAN+rVV10 single point with electric field gradients (11 atoms, 108 k-points): 30 s on 16 vCPUs (Intel Xeon).", "r²SCAN+rVV10 single point (11 atoms, 108 k-points): 20 s on 16 vCPUs (Intel Xeon).", "Together these used 13 vCPU-minutes."]}}